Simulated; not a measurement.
{"series": "Core levels after a step on several surfaces: AlMe₂(OiPr) monomer dissociates at its bond to Me", "what_changes": "the surface", "about": "These values are gathered from the members' own records, and the series may have further members that aren't given here. A pair of members is compared in the methods that have both. The methods disagree on it if two put it in opposite orders, each by more than any stated margin, and it's otherwise too close to tell if one is within that margin. Signs are counted likewise. A percentage is null where the mean size is within the margin. Agreement between methods doesn't show that they're right.", "quantities": [{"quantity": "Al 2p3/2 binding energy from the Fermi level, in eV", "methods_and_checks": ["Plane-wave PAW DFT in VASP 6.6.1, as the difference of total energies with and without a core hole, corrected on a surface for the hole's periodic images. Each functional takes the same structure, which r²SCAN+rVV10 in our DFT code relaxed, mostly from a learned potential's proposal. Each element's binding energies are tied to one measured line, so the functionals' agreement on their size shows little, and it's their changes between members that test them. The runs have a frozen core, and on our test molecules r²SCAN's 2p shifts of Al, Si, P and S were on average 6 to 7% larger than all-electron PySCF's, by up to 0.6 eV, and some metals' were off by as large a share or more. A small shift whose initial- and final-state parts nearly cancel can be off by a larger one. A member with unlike atoms of an element gives the sort that its note names. Unless the quantity names an element, that atom can be of another element from one member to the next, as the one that binds comes first. Outside metals each face has its own zero, its vacuum level, so a change of binding energy between faces includes that of their potentials, and spectra wouldn't show it as it stands. Members can differ in their site and coverage, and their own records have the known errors."], "members": [{"member": "bare Al(111)", "note": "2p3/2 of Al in C4H10AlO, bonded to O and C, and to 2 Al of the surface; its sort is unchecked against measurements", "r²SCAN": 72.96, "RPBE": 73.0, "PBEsol": 73.01}, {"member": "bare Cu(111)", "note": "2p3/2 of Al in C4H10AlO, bonded to O and C, and to 3 Cu of the surface; its sort is unchecked against measurements", "r²SCAN": 72.84, "RPBE": 72.89, "PBEsol": 72.87}, {"member": "bare Ir(111)", "note": "2p3/2 of Al in C4H10AlO, bonded to O and C, and to 2 Ir of the surface; its sort is unchecked against measurements", "r²SCAN": 72.44, "RPBE": 72.5, "PBEsol": 72.46}, {"member": "bare Pt(111)", "note": "2p3/2 of Al in C4H10AlO, bonded to O and C, and to 2 Pt of the surface; its own record has a doubt; its sort is unchecked against measurements", "r²SCAN": 72.41, "RPBE": 72.48, "PBEsol": 72.41}, {"member": "bare TiN(100)", "note": "2p3/2 of Al in C4H10AlO, bonded to O and C, and to 2 N and 2 Ti of the surface; its own record has a doubt; its sort is unchecked against measurements", "r²SCAN": 74.16, "RPBE": 74.06, "PBEsol": 73.94}, {"member": "bare W(110)", "note": "2p3/2 of Al in C4H10AlO, bonded to O and C, and to 2 W of the surface; its sort is unchecked against measurements", "r²SCAN": 72.67, "RPBE": 72.73, "PBEsol": 72.73}], "agreement": {"margin": 0.1, "all methods": {"on_each_member's_sign": {"agree": 6, "disagree": 0}, "on_each_pair's_order": {"agree": 14, "disagree": 0, "too_close_to_tell": 1}}, "RPBE against r²SCAN": {"on_each_member's_sign": {"agree": 6, "disagree": 0}, "on_each_pair's_order": {"agree": 14, "disagree": 0, "too_close_to_tell": 1}, "mean_difference": 0.03, "mean_absolute_difference_as_percent_of_the_mean_size": 0.1, "mean_absolute_difference_in_changes_between_members_as_percent_of_their_mean_size": 8.8}, "PBEsol against r²SCAN": {"on_each_member's_sign": {"agree": 6, "disagree": 0}, "on_each_pair's_order": {"agree": 14, "disagree": 0, "too_close_to_tell": 1}, "mean_difference": -0.01, "mean_absolute_difference_as_percent_of_the_mean_size": 0.1, "mean_absolute_difference_in_changes_between_members_as_percent_of_their_mean_size": 14.9}}}, {"quantity": "O 1s binding energy from the Fermi level, in eV", "methods_and_checks": ["Plane-wave PAW DFT in VASP 6.6.1, as the difference of total energies with and without a core hole, corrected on a surface for the hole's periodic images. Each functional takes the same structure, which r²SCAN+rVV10 in our DFT code relaxed, mostly from a learned potential's proposal. Each element's binding energies are tied to one measured line, so the functionals' agreement on their size shows little, and it's their changes between members that test them. The runs have a frozen core, and on our test molecules r²SCAN's 2p shifts of Al, Si, P and S were on average 6 to 7% larger than all-electron PySCF's, by up to 0.6 eV, and some metals' were off by as large a share or more. A small shift whose initial- and final-state parts nearly cancel can be off by a larger one. A member with unlike atoms of an element gives the sort that its note names. Unless the quantity names an element, that atom can be of another element from one member to the next, as the one that binds comes first. Outside metals each face has its own zero, its vacuum level, so a change of binding energy between faces includes that of their potentials, and spectra wouldn't show it as it stands. Members can differ in their site and coverage, and their own records have the known errors."], "members": [{"member": "bare Al(111)", "note": "1s of O in C4H10AlO, bonded to C and Al, and to Al of the surface; its sort is unchecked against measurements", "r²SCAN": 532.23, "RPBE": 532.17, "PBEsol": 532.35}, {"member": "bare Cu(111)", "note": "1s of O in C4H10AlO, bonded to C and Al, and to Cu of the surface; its sort is unchecked against measurements", "r²SCAN": 531.05, "RPBE": 531.05, "PBEsol": 531.18}, {"member": "bare Ir(111)", "note": "1s of O in C4H10AlO, bonded to C and Al, and to Ir of the surface; its sort is unchecked against measurements", "r²SCAN": 530.94, "RPBE": 530.97, "PBEsol": 531.12}, {"member": "bare Pt(111)", "note": "1s of O in C4H10AlO, bonded to C and Al, and to Pt of the surface; its own record has a doubt; its sort is unchecked against measurements", "r²SCAN": 530.51, "RPBE": 530.55, "PBEsol": 530.69}, {"member": "bare TiN(100)", "note": "1s of O in C4H10AlO, bonded to C and Al, and to Ti of the surface; its own record has a doubt; its sort is unchecked against measurements. With a hole in every cell the work function is under 2 eV, so the species probably draws too many electrons.", "r²SCAN": 532.52, "RPBE": 532.38, "PBEsol": 532.48}, {"member": "bare W(110)", "note": "1s of O in C4H10AlO, bonded to C and Al, and to W of the surface; its sort is unchecked against measurements", "r²SCAN": 531.65, "RPBE": 531.65, "PBEsol": 531.82}], "agreement": {"margin": 0.1, "all methods": {"on_each_member's_sign": {"agree": 6, "disagree": 0}, "on_each_pair's_order": {"agree": 14, "disagree": 0, "too_close_to_tell": 1}}, "RPBE against r²SCAN": {"on_each_member's_sign": {"agree": 6, "disagree": 0}, "on_each_pair's_order": {"agree": 14, "disagree": 0, "too_close_to_tell": 1}, "mean_difference": -0.0217, "mean_absolute_difference_as_percent_of_the_mean_size": 0.0, "mean_absolute_difference_in_changes_between_members_as_percent_of_their_mean_size": 8.1}, "PBEsol against r²SCAN": {"on_each_member's_sign": {"agree": 6, "disagree": 0}, "on_each_pair's_order": {"agree": 14, "disagree": 0, "too_close_to_tell": 1}, "mean_difference": 0.123, "mean_absolute_difference_as_percent_of_the_mean_size": 0.0, "mean_absolute_difference_in_changes_between_members_as_percent_of_their_mean_size": 9.1}}}, {"quantity": "C 1s binding energy from the Fermi level, in eV", "methods_and_checks": ["Plane-wave PAW DFT in VASP 6.6.1, as the difference of total energies with and without a core hole, corrected on a surface for the hole's periodic images. Each functional takes the same structure, which r²SCAN+rVV10 in our DFT code relaxed, mostly from a learned potential's proposal. Each element's binding energies are tied to one measured line, so the functionals' agreement on their size shows little, and it's their changes between members that test them. The runs have a frozen core, and on our test molecules r²SCAN's 2p shifts of Al, Si, P and S were on average 6 to 7% larger than all-electron PySCF's, by up to 0.6 eV, and some metals' were off by as large a share or more. A small shift whose initial- and final-state parts nearly cancel can be off by a larger one. A member with unlike atoms of an element gives the sort that its note names. Unless the quantity names an element, that atom can be of another element from one member to the next, as the one that binds comes first. Outside metals each face has its own zero, its vacuum level, so a change of binding energy between faces includes that of their potentials, and spectra wouldn't show it as it stands. Members can differ in their site and coverage, and their own records have the known errors."], "members": [{"member": "bare Al(111)", "note": "1s of C in CH3, bonded to 3 H, and to Al of the surface; its sort is unchecked against measurements", "r²SCAN": 283.16, "RPBE": 283.22, "PBEsol": 283.29}, {"member": "bare Cu(111)", "note": "1s of C in CH3, bonded to 3 H, and to 3 Cu of the surface; its sort is unchecked against measurements", "r²SCAN": 283.67, "RPBE": 283.77, "PBEsol": 283.81}, {"member": "bare Ir(111)", "note": "1s of C in CH3, bonded to 3 H, and to Ir of the surface; its sort is unchecked against measurements", "r²SCAN": 282.7, "RPBE": 282.81, "PBEsol": 282.82}, {"member": "bare Pt(111)", "note": "1s of C in CH3, bonded to 3 H, and to Pt of the surface; its own record has a doubt; its sort is unchecked against measurements", "r²SCAN": 282.87, "RPBE": 282.95, "PBEsol": 282.94}, {"member": "bare TiN(100)", "note": "1s of C in CH3, bonded to 3 H, and to Ti of the surface; its own record has a doubt; its sort is unchecked against measurements. With a hole in every cell the work function is under 2 eV, so the species probably draws too many electrons.", "r²SCAN": 283.22, "RPBE": 283.2, "PBEsol": 283.18}, {"member": "bare W(110)", "note": "1s of C in CH3, bonded to 3 H, and to 3 W of the surface; its sort is unchecked against measurements", "r²SCAN": 284.48, "RPBE": 284.54, "PBEsol": 284.59}], "agreement": {"margin": 0.1, "all methods": {"on_each_member's_sign": {"agree": 6, "disagree": 0}, "on_each_pair's_order": {"agree": 14, "disagree": 0, "too_close_to_tell": 1}}, "RPBE against r²SCAN": {"on_each_member's_sign": {"agree": 6, "disagree": 0}, "on_each_pair's_order": {"agree": 14, "disagree": 0, "too_close_to_tell": 1}, "mean_difference": 0.065, "mean_absolute_difference_as_percent_of_the_mean_size": 0.0, "mean_absolute_difference_in_changes_between_members_as_percent_of_their_mean_size": 7.0}, "PBEsol against r²SCAN": {"on_each_member's_sign": {"agree": 6, "disagree": 0}, "on_each_pair's_order": {"agree": 14, "disagree": 0, "too_close_to_tell": 1}, "mean_difference": 0.0883, "mean_absolute_difference_as_percent_of_the_mean_size": 0.0, "mean_absolute_difference_in_changes_between_members_as_percent_of_their_mean_size": 9.6}}}, {"quantity": "shift from the substrate's own line, of a surface atom that the species has changed, in eV", "methods_and_checks": ["Plane-wave PAW DFT in VASP 6.6.1, as the difference of total energies with and without a core hole, corrected on a surface for the hole's periodic images. Each functional takes the same structure, which r²SCAN+rVV10 in our DFT code relaxed, mostly from a learned potential's proposal. Each element's binding energies are tied to one measured line, so the functionals' agreement on their size shows little, and it's their changes between members that test them. The runs have a frozen core, and on our test molecules r²SCAN's 2p shifts of Al, Si, P and S were on average 6 to 7% larger than all-electron PySCF's, by up to 0.6 eV, and some metals' were off by as large a share or more. A small shift whose initial- and final-state parts nearly cancel can be off by a larger one. A member with unlike atoms of an element gives the sort that its note names. Unless the quantity names an element, that atom can be of another element from one member to the next, as the one that binds comes first. Outside metals each face has its own zero, its vacuum level, so a change of binding energy between faces includes that of their potentials, and spectra wouldn't show it as it stands. Members can differ in their site and coverage, and their own records have the known errors."], "members": [{"member": "bare Al(111)", "note": "2p3/2 of surface Al bonded to 9 Al, and to O of the species; its sort is unchecked against measurements", "r²SCAN": 0.51, "RPBE": 0.53, "PBEsol": 0.51}, {"member": "bare Cu(111)", "note": "2p3/2 of surface Cu bonded to 9 Cu, and to O of the species; its sort is unchecked against measurements", "r²SCAN": -0.4, "RPBE": -0.41, "PBEsol": -0.4}, {"member": "bare Ge(100), with buckled dimers (p(2×2))", "note": "3d5/2 of surface Ge bonded to 3 Ge, and to C of the species; its sort is unchecked against measurements", "r²SCAN": 0.01, "HSE06": 0.04, "PBEsol": 0.01}, {"member": "bare Ir(111)", "note": "4f7/2 of surface Ir bonded to 9 Ir, and to C of the species; its sort is unchecked against measurements", "r²SCAN": -0.31, "RPBE": -0.3, "PBEsol": -0.31}, {"member": "bare Pt(111)", "note": "4f7/2 of surface Pt bonded to 9 Pt, and to C of the species; its own record has a doubt; its sort is unchecked against measurements", "r²SCAN": 0.43, "RPBE": 0.35, "PBEsol": 0.31}, {"member": "bare TiN(100)", "note": "2p3/2 of surface Ti bonded to 5 N, and to C of the species; its own record has a doubt; its sort is unchecked against measurements", "r²SCAN": 0.33, "RPBE": 0.22, "PBEsol": 0.19}, {"member": "bare W(110)", "note": "4f7/2 of surface W bonded to 10 W, and to O of the species; its sort is unchecked against measurements", "r²SCAN": 0.06, "RPBE": 0.06, "PBEsol": 0.06}, {"member": "bare wurtzite ZnO(10-10)", "note": "2p3/2 of surface Zn bonded to 3 O, and to C of the species; its sort is unchecked against measurements", "r²SCAN": -0.08, "HSE06": -0.16, "PBEsol": -0.04}, {"member": "bare β-Si₃N₄(0001)", "note": "1s of surface N bonded to 2 Si, and to Al of the species; the mean of 1 at -0.72 and 1 at 0.13 in r²SCAN; its sort is unchecked against measurements", "r²SCAN": -0.29, "HSE06": -0.28, "PBEsol": -0.29}], "agreement": {"margin": 0.1, "all methods": {"on_each_member's_sign": {"agree": 6, "disagree": 0, "too_close_to_tell": 3}, "on_each_pair's_order": {"agree": 29, "disagree": 0, "too_close_to_tell": 7}}, "PBEsol against r²SCAN": {"on_each_member's_sign": {"agree": 6, "disagree": 0, "too_close_to_tell": 3}, "on_each_pair's_order": {"agree": 29, "disagree": 0, "too_close_to_tell": 7}, "mean_difference": -0.0244, "mean_absolute_difference_as_percent_of_the_mean_size": 12.4, "mean_absolute_difference_in_changes_between_members_as_percent_of_their_mean_size": 14.9}, "RPBE against r²SCAN": {"on_each_member's_sign": {"agree": 5, "disagree": 0, "too_close_to_tell": 1}, "on_each_pair's_order": {"agree": 12, "disagree": 0, "too_close_to_tell": 3}, "mean_difference": -0.0283, "mean_absolute_difference_as_percent_of_the_mean_size": 11.3, "mean_absolute_difference_in_changes_between_members_as_percent_of_their_mean_size": 13.2}, "HSE06 against r²SCAN": {"on_each_member's_sign": {"agree": 1, "disagree": 0, "too_close_to_tell": 2}, "on_each_pair's_order": {"agree": 2, "disagree": 0, "too_close_to_tell": 1}, "mean_difference": -0.0133, "mean_absolute_difference_as_percent_of_the_mean_size": 31.6, "mean_absolute_difference_in_changes_between_members_as_percent_of_their_mean_size": 36.7}}}, {"quantity": "Al 2p3/2 binding energy from the clean face's vacuum level, in eV", "methods_and_checks": ["Plane-wave PAW DFT in VASP 6.6.1, as the difference of total energies with and without a core hole, corrected on a surface for the hole's periodic images. Each functional takes the same structure, which r²SCAN+rVV10 in our DFT code relaxed, mostly from a learned potential's proposal. Each element's binding energies are tied to one measured line, so the functionals' agreement on their size shows little, and it's their changes between members that test them. The runs have a frozen core, and on our test molecules r²SCAN's 2p shifts of Al, Si, P and S were on average 6 to 7% larger than all-electron PySCF's, by up to 0.6 eV, and some metals' were off by as large a share or more. A small shift whose initial- and final-state parts nearly cancel can be off by a larger one. A member with unlike atoms of an element gives the sort that its note names. Unless the quantity names an element, that atom can be of another element from one member to the next, as the one that binds comes first. Outside metals each face has its own zero, its vacuum level, so a change of binding energy between faces includes that of their potentials, and spectra wouldn't show it as it stands. Members can differ in their site and coverage, and their own records have the known errors."], "members": [{"member": "bare Ge(100), with buckled dimers (p(2×2))", "note": "2p3/2 of Al in C4H10AlO, bonded to O and C, and to 2 Ge of the surface; its sort is unchecked against measurements", "r²SCAN": 78.69, "HSE06": 78.66, "PBEsol": 78.51}, {"member": "bare wurtzite ZnO(10-10)", "note": "2p3/2 of Al in C4H10AlO, bonded to O and C, and to 2 O of the surface; its sort is unchecked against measurements", "r²SCAN": 78.92, "HSE06": 78.85, "PBEsol": 78.78}, {"member": "bare β-Si₃N₄(0001)", "note": "2p3/2 of Al in C4H10AlO, bonded to O and C, and to 3 N of the surface; its sort is unchecked against measurements", "r²SCAN": 79.9, "HSE06": 79.85, "PBEsol": 79.72}], "agreement": {"margin": 0.1, "all methods": {"on_each_member's_sign": {"agree": 3, "disagree": 0}, "on_each_pair's_order": {"agree": 3, "disagree": 0}}, "HSE06 against r²SCAN": {"on_each_member's_sign": {"agree": 3, "disagree": 0}, "on_each_pair's_order": {"agree": 3, "disagree": 0}, "mean_difference": -0.05, "mean_absolute_difference_as_percent_of_the_mean_size": 0.1, "mean_absolute_difference_in_changes_between_members_as_percent_of_their_mean_size": 3.3}, "PBEsol against r²SCAN": {"on_each_member's_sign": {"agree": 3, "disagree": 0}, "on_each_pair's_order": {"agree": 3, "disagree": 0}, "mean_difference": -0.167, "mean_absolute_difference_as_percent_of_the_mean_size": 0.2, "mean_absolute_difference_in_changes_between_members_as_percent_of_their_mean_size": 3.3}}}, {"quantity": "O 1s binding energy from the clean face's vacuum level, in eV", "methods_and_checks": ["Plane-wave PAW DFT in VASP 6.6.1, as the difference of total energies with and without a core hole, corrected on a surface for the hole's periodic images. Each functional takes the same structure, which r²SCAN+rVV10 in our DFT code relaxed, mostly from a learned potential's proposal. Each element's binding energies are tied to one measured line, so the functionals' agreement on their size shows little, and it's their changes between members that test them. The runs have a frozen core, and on our test molecules r²SCAN's 2p shifts of Al, Si, P and S were on average 6 to 7% larger than all-electron PySCF's, by up to 0.6 eV, and some metals' were off by as large a share or more. A small shift whose initial- and final-state parts nearly cancel can be off by a larger one. A member with unlike atoms of an element gives the sort that its note names. Unless the quantity names an element, that atom can be of another element from one member to the next, as the one that binds comes first. Outside metals each face has its own zero, its vacuum level, so a change of binding energy between faces includes that of their potentials, and spectra wouldn't show it as it stands. Members can differ in their site and coverage, and their own records have the known errors."], "members": [{"member": "bare Ge(100), with buckled dimers (p(2×2))", "note": "1s of O in C4H10AlO, bonded to C and Al, and to Ge of the surface; its sort is unchecked against measurements", "r²SCAN": 537.15, "HSE06": 537.09, "PBEsol": 537.17}, {"member": "bare wurtzite ZnO(10-10)", "note": "1s of O in C4H10AlO, bonded to C and Al, and to Zn of the surface; its sort is unchecked against measurements", "r²SCAN": 536.86, "HSE06": 536.8, "PBEsol": 536.95}, {"member": "bare β-Si₃N₄(0001)", "note": "1s of O in C4H10AlO, bonded to C and Al, and to Si of the surface; its sort is unchecked against measurements", "r²SCAN": 538.37, "HSE06": 538.33, "PBEsol": 538.45}], "agreement": {"margin": 0.1, "all methods": {"on_each_member's_sign": {"agree": 3, "disagree": 0}, "on_each_pair's_order": {"agree": 3, "disagree": 0}}, "HSE06 against r²SCAN": {"on_each_member's_sign": {"agree": 3, "disagree": 0}, "on_each_pair's_order": {"agree": 3, "disagree": 0}, "mean_difference": -0.0533, "mean_absolute_difference_as_percent_of_the_mean_size": 0.0, "mean_absolute_difference_in_changes_between_members_as_percent_of_their_mean_size": 1.3}, "PBEsol against r²SCAN": {"on_each_member's_sign": {"agree": 3, "disagree": 0}, "on_each_pair's_order": {"agree": 3, "disagree": 0}, "mean_difference": 0.0633, "mean_absolute_difference_as_percent_of_the_mean_size": 0.0, "mean_absolute_difference_in_changes_between_members_as_percent_of_their_mean_size": 4.6}}}, {"quantity": "C 1s binding energy from the clean face's vacuum level, in eV", "methods_and_checks": ["Plane-wave PAW DFT in VASP 6.6.1, as the difference of total energies with and without a core hole, corrected on a surface for the hole's periodic images. Each functional takes the same structure, which r²SCAN+rVV10 in our DFT code relaxed, mostly from a learned potential's proposal. Each element's binding energies are tied to one measured line, so the functionals' agreement on their size shows little, and it's their changes between members that test them. The runs have a frozen core, and on our test molecules r²SCAN's 2p shifts of Al, Si, P and S were on average 6 to 7% larger than all-electron PySCF's, by up to 0.6 eV, and some metals' were off by as large a share or more. A small shift whose initial- and final-state parts nearly cancel can be off by a larger one. A member with unlike atoms of an element gives the sort that its note names. Unless the quantity names an element, that atom can be of another element from one member to the next, as the one that binds comes first. Outside metals each face has its own zero, its vacuum level, so a change of binding energy between faces includes that of their potentials, and spectra wouldn't show it as it stands. Members can differ in their site and coverage, and their own records have the known errors."], "members": [{"member": "bare Ge(100), with buckled dimers (p(2×2))", "note": "1s of C in CH3, bonded to 3 H, and to Ge of the surface; its sort is unchecked against measurements", "r²SCAN": 288.63, "HSE06": 288.61, "PBEsol": 288.63}, {"member": "bare wurtzite ZnO(10-10)", "note": "1s of C in CH3, bonded to 3 H, and to Zn of the surface; its sort is unchecked against measurements", "r²SCAN": 287.85, "HSE06": 287.8, "PBEsol": 288.0}, {"member": "bare β-Si₃N₄(0001)", "note": "1s of C in CH3, bonded to 3 H, and to Si of the surface; its sort is unchecked against measurements", "r²SCAN": 288.98, "HSE06": 288.98, "PBEsol": 289.07}], "agreement": {"margin": 0.1, "all methods": {"on_each_member's_sign": {"agree": 3, "disagree": 0}, "on_each_pair's_order": {"agree": 3, "disagree": 0}}, "HSE06 against r²SCAN": {"on_each_member's_sign": {"agree": 3, "disagree": 0}, "on_each_pair's_order": {"agree": 3, "disagree": 0}, "mean_difference": -0.0233, "mean_absolute_difference_as_percent_of_the_mean_size": 0.0, "mean_absolute_difference_in_changes_between_members_as_percent_of_their_mean_size": 4.4}, "PBEsol against r²SCAN": {"on_each_member's_sign": {"agree": 3, "disagree": 0}, "on_each_pair's_order": {"agree": 3, "disagree": 0}, "mean_difference": 0.08, "mean_absolute_difference_as_percent_of_the_mean_size": 0.0, "mean_absolute_difference_in_changes_between_members_as_percent_of_their_mean_size": 13.3}}}]}